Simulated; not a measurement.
{"formula": "Ti6In2CO", "space_group": "Fm-3m", "property": "optical response and colour of a metal", "method": {"name": "r²SCAN", "program": "dft", "known_error": "In our tests on 21 metals, its reflectance near 633 nm missed the measured one by 4 percentage points in the median, but by 19 to 28 in copper, TiN and AuAl₂, and in an earlier test by 38 in VN."}, "notes": ["The spectrum is that of independent particles, without local fields or spin–orbit coupling. The free electrons' damping isn't calculated, but taken as 0.1 eV. The transitions between bands are smeared by 0.1 eV, and their lifetimes, which would smooth peaks and dips, are left out.", "A reflectance is a flat surface's at normal incidence, and the colour is that of its mirror reflection in daylight. They and ε are means over polarisations. The film is free-standing and has that mean ε, and the sunlight is AM1.5G. The sphere is far smaller than the wavelength, and a value for a range is a mean over photon energy. The dip is the lowest clear local minimum from 390 to 750 nm, and its place is only rough.", "These are the figures of the magnetic order that is given, and can change much with that order. The plasma energy and colour can be far off if the moments are false. Its magnetic order, with its orbitals, has less symmetry than the structure, and so adds to any difference between polarisations. Domains, or warmth, would average that part out.", "The lowest plasmon is taken as the first energy at which ε₁ rises through zero with an ε₂ under 2, or under 5 if that zero is sharp. The strongest peak of energy loss can lie far higher. Over 8 eV ε₁ often grazes zero, so the plasmon can be many eV wide, and another zero could have counted. Its energy hasn't been tested against measurement."], "caution": "The crystal's structure or ground state is in some doubt; see the notes after the results.", "structure": {"cell": {"a": 8.44}, "sites": [["Ti", "24e", 0.2495, 0, 0], ["In", "8c", 0.25, 0.25, 0.25], ["C", "4a", 0, 0, 0], ["O", "4b", 0.5, 0.5, 0.5]], "relaxed_in": "r²SCAN", "starting_structure": "a calculated one from the Alexandria database"}, "values": {"unscreened_plasma_energy_of_free_electrons_eV": 0.99, "lowest_plasmon_eV": 14.94, "interband_onset_eV": null, "reflectance_percent": {"450 nm": 55, "550 nm": 53, "633 nm": 50, "650 nm": 48}, "permittivity_at_633_nm": {"ε1": 12, "ε2": 21}, "dip_in_reflectance": {"wavelength_nm": 700, "reflectance_percent": 46}, "interband_ε2": {"0.5 eV": 60, "0.75 eV": 41, "1 eV": 26, "1.25 eV": 21, "1.5 eV": 19, "2 eV": 23, "3 eV": 14, "5 eV": 8.0}, "colour_CIELAB": {"L*": 78, "a*": -1, "b*": -2, "C*": 2}, "sunlight_absorbed_by_an_opaque_piece_percent": 48, "daylight_through_a_10_nm_film_percent": 19, "width_of_hyperbolic_range_eV": null, "absorption_of_a_small_sphere_in_water_um2_per_um3": {"400 to 700 nm": 12, "700 to 1350 nm": 5.5}, "mean_interband_ε2_from_800_to_2500_nm": 31}, "ground_state": {"method": "r²SCAN", "program": "dft", "energy_above_hull_meV_per_atom": 56, "magnetic_order": "antiferromagnetic"}, "notes_on_the_results": {"notes": ["The mean ε₁ first rises through zero at 4.37 eV, but with an ε₂ of 8.0 that is too damped to count as a plasmon. The lowest zero that is sharp, or has little loss, is the plasmon at 14.94 eV.", "Up to 8 eV, the mean ε₂ of the transitions between bands has local peaks of 24 at 2.2 eV and 11 at 6.0 eV. It is already over 1 at 0.3 eV, the lowest energy that is looked at, so no onset is given. A clear window, in which it stays under 1 just above the plasmon, is looked for only where the plasmon lies under 5 eV.", "At 633 nm, depending on the polarisation, the reflectance runs from 49 to 52%, a contrast of 3 points.", "The absorption of a small sphere of it in water has no strong, clear peak between 0.5 and 5 eV, but rises to 53 μm² per μm³ by 5 eV. The sphere's plasmon needs ε₁ near −3.5 and a small ε₂.", "From 4.27 eV to 4.63 eV, ε₁ is negative for one polarisation and positive for another, and that is the widest of several such stretches. But to count as hyperbolic it has to be larger in size than ε₂ in both, and no such range is 0.05 eV wide. Within that stretch it comes nearest at 4.40 eV, where ε is −0.66 + 7.7i along c and 0.44 + 8.2i along b.", "The order of its spins splits polarisations that the structure makes alike, so its contrast between polarisations and any hyperbolic range may owe something to that order, and aren't given as values.", "The remaining notes are on the crystal's structure and ground state.", "DFT often gives a metal weak moments that the real one lacks, so this one's may not be real.", "In its magnetic order, a distortion strains the crystal by up to 2.4% and shifts atoms by up to 0.04 Å, which is averaged out in the structure that is given."]}, "run_times": {"this_property": ["r²SCAN single point with independent-particle optics (20 atoms, 432 k-points, 261 bands, k·p interpolation between the k-points, spin-polarised): 2.0 min on 16 vCPUs (AMD EPYC)."]}}